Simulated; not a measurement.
{"formula": "Ti3Nb3Au", "space_group": "P-1", "property": "plasma frequency and Fermi velocity", "method": {"name": "r²SCAN", "program": "The DFT code and BoltzTraP2 26.3.1", "known_error": "In our tests on 28 metals, its plasma frequencies missed the measured ones by 13% in the median and were mostly too high, most of all in the magnets Fe and FeSn, at 1.7 and 2.6 times the measured."}, "notes": ["BoltzTraP2 interpolated the bands from 9868 irreducible k-points. The sums over the Fermi surface are at 300 K, without spin–orbit coupling. The plasma frequency is Drude's, unscreened. All electrons are taken to have one mean free path λ, which isn't calculated. Correlations that make electrons heavier are left out.", "These are the figures of the magnetic order that is given, and can change much with that order."], "caution": "The crystal's structure or ground state is in some doubt; see the notes after the results.", "values": {"plasma_frequency_eV": 2.43, "rms_fermi_velocity_1e5_m_per_s": 1.96, "resistivity_times_mean_free_path_1e-16_ohm_m2": 17.9, "lowest_plasma_frequency_eV": 2.14, "highest_plasma_frequency_eV": 2.75, "resistivity_times_mean_free_path_along_best_axis_1e-16_ohm_m2": 14.5, "resistivity_times_mean_free_path_along_worst_axis_1e-16_ohm_m2": 22.5, "spin_polarisation_of_current_percent": 0}, "structure": {"cell": {"a": 5.594, "b": 7.075, "c": 7.122, "alpha": 117.54, "beta": 97.12, "gamma": 98.12}, "sites": [["Ti", "2i", 0.0468, 0.4329, 0.2814], ["Ti", "2i", 0.2418, 0.0034, 0.9956], ["Ti", "2i", 0.3884, 0.7208, 0.1427], ["Nb", "2i", 0.0929, 0.2779, 0.8535], ["Nb", "2i", 0.1747, 0.1392, 0.424], ["Nb", "2i", 0.3188, 0.8617, 0.5738], ["Au", "2i", 0.4598, 0.5765, 0.7304]], "relaxed_in": "r²SCAN", "starting_structure": "a calculated one from the Alexandria database"}, "ground_state": {"method": "r²SCAN", "program": "dft", "energy_above_hull_meV_per_atom": 104, "magnetic_order": "ferromagnetic", "kind_of_order_is_decided_in_this_method": false}, "notes_on_the_results": {"notes": ["The plasma frequency is 2.75 eV at 8° from the normal to the bc plane, 2.36 at 13° from [011] and 2.14 at 11° from [01−1], with a root mean square of 2.43.", "The resistivity times λ is 14.5 × 10⁻¹⁶ Ω m² at 5° from the normal to the bc plane, 18.4 at 11° from [011] and 22.5 at 11° from [01−1], with a harmonic mean of 17.9.", "The mean plasma frequency is 1.72 eV for the majority spin and 1.72 eV for the minority spin, which add in squares. In these sums the two spins have 0.56 and 0.46 states per eV and atom, with root-mean-square velocities of 1.87 and 2.06 × 10⁵ m/s. With one relaxation time, the current's spin polarisation is 0%.", "The remaining notes are on the crystal's structure and ground state.", "The magnetic order is undecided, since the lowest states are too close to rank with confidence. DFT often gives a metal weak moments that the real one lacks, so this one's may not be real."]}, "run_times": {"this_property": ["r²SCAN single point with band energies, 32 runs (14 atoms, 480 k-points, spin-polarised): from 2.4 min (bands at 320 k-points) to 5.4 min (bands at 616 k-points) on 16 vCPUs (Intel Xeon), summing to 1.9 h.", "BoltzTraP2, band interpolation and Boltzmann transport, 3 runs (14 atoms, 22 bands): from 6 s (190 irreducible k-points) to 11 s (1,288 irreducible k-points) on 4 vCPUs (AMD EPYC), summing to 23 s.", "BoltzTraP2, band interpolation and Boltzmann transport, 2 runs (14 atoms, 22 bands): 28 s (3,801 irreducible k-points) and 4.3 min (9,868 irreducible k-points) on 32 vCPUs.", "Together these used 33 vCPU-hours."]}}